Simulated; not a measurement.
{"formula": "Ti8CO3", "space_group": "C2/m", "property": "electric field gradients and quadrupole couplings", "method": {"name": "r²SCAN", "program": "dft", "known_error": "In our tests on 74 crystals, 83 quadrupole couplings of various elements lay typically 10% from the measured ones, and within 25% four times in five, though small ones can be far off."}, "notes": ["The gradients are for atoms at rest. Vzz is the tensor's principal value of largest size. A coupling is the size of eQVzz/h, for the isotope's tabulated quadrupole moment Q (Stone, IAEA, INDC(NDS)-0833, 2021). A site's number counts its element's sites in the structure's order."], "caution": "Some of these results are doubtful; see the notes after them.", "values": {"sites": {"Ti1": {"Vzz_1e21_V_per_m2": -0.76, "asymmetry": 0.24, "Vzz_axis": "at 47° to its shortest bond (to O)", "isotope": "49Ti", "quadrupole_coupling_size_MHz": 4.53, "highest_NQR_line_MHz": 0.964}, "Ti2": {"Vzz_1e21_V_per_m2": -4.56, "asymmetry": 0.14, "Vzz_axis": "towards a neighbouring C", "isotope": "49Ti", "quadrupole_coupling_size_MHz": 27.2, "highest_NQR_line_MHz": 5.82}, "Ti3": {"Vzz_1e21_V_per_m2": -4.54, "asymmetry": 0.23, "Vzz_axis": "towards a neighbouring C", "isotope": "49Ti", "quadrupole_coupling_size_MHz": 27.1, "highest_NQR_line_MHz": 5.78}, "C": {"Vzz_1e21_V_per_m2": 0.12, "asymmetry": 0.1}, "O1": {"Vzz_1e21_V_per_m2": 1.07, "asymmetry": 0.41, "isotope": "17O", "quadrupole_coupling_size_MHz": 0.661, "highest_NQR_line_MHz": 0.193}, "O2": {"Vzz_1e21_V_per_m2": 1.03, "asymmetry": 0.31, "isotope": "17O", "quadrupole_coupling_size_MHz": 0.638, "highest_NQR_line_MHz": 0.188}}}, "structure": {"cell": {"a": 9.59, "b": 5.975, "c": 7.051, "beta": 132.84}, "sites": [["Ti", "4i", 0.1993, 0, 0.6673], ["Ti", "4i", 0.2938, 0, 0.329], ["Ti", "8j", 0.0455, 0.2475, 0.8346], ["C", "2a", 0, 0, 0], ["O", "2b", 0, 0.5, 0], ["O", "4f", 0.25, 0.25, 0.5]], "relaxed_in": "r²SCAN", "starting_structure": "a guess, made by putting other elements into another crystal's structure, and relaxing or resizing it with learned potentials"}, "ground_state": {"method": "r²SCAN", "program": "dft", "energy_above_hull_meV_per_atom": 10, "magnetic_order": "none"}, "notes_on_the_results": {"notes": ["At C, O1 and O2, a coarser mesh of k-points may change the gradient by up to a quarter, or by 0.04 × 10²¹ V/m² where it is small."]}, "run_times": {"this_property": ["r²SCAN single point with electric field gradients, 2 runs (12 atoms): 13 s (648 k-points) and 20 s (1,215 k-points) on 16 vCPUs (AMD EPYC)."]}}